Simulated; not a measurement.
{"material": "amorphous SiO₂/largely crystalline HfO₂ with an oxide layer of 75% Ca and 25% Na", "family": "dipole layers between amorphous silica and largely crystalline hafnia", "design": {"dopant": "Ca", "codopant": "Na", "share": 25}, "added_cations_1e14_per_cm2": {"Ca": 5.44, "Na": 1.81}, "method": "Learned potentials made this structure. NEP89 quenched the two films, and PET-MAD relaxed them, and then, with every mass set to 25 u, melted the middle of the stack at 5000 K, held it at 3200 K for 4.5 ps, cooled it to 1400 K in 9 ps and then to 100 K, and relaxed it. r²SCAN at 500 eV (PAW, Γ point, dipole correction) then relaxed it for up to 12 steps, towards 0.12 eV/Å. Atoms tagged 0 stayed where the potentials put them, and those tagged 2 moved as one body. The undoped stacks' and crystalline oxides' values were calculated beforehand in the DFT code, with the same PAW files. A threshold shift is the vacuum step of a blank, which is the same stack with a layer of HfO₂, less this stack's.", "check_against_measurements": "This method missed its check: for six elements, differences between mean shifts were 0.32 V off, where 0.25 was allowed and predicting no change gives 0.44. That supports a large change's direction, and not its size. The other quantities are unchecked. No measured shift was compared for Ca. No measured shift was compared for Na.", "limits": "There is no silicon channel, gate metal or fixed charge, and the layer was put at the interface by hand. The potentials have no explicit long-range electrostatics. PET-MAD's energies favour large dipoles more than r²SCAN's do, so it probably exaggerates differences between layers. The slab's free faces can set its gap. The melt's height is fixed by an assumed volume for each oxide, which the added thickness mostly repeats.", "note": "This is one small glass. Its step scatters from glass to glass by 0.6 to 1.2 V, depending on the layer, so only the mean of many is a prediction. A state's shares are as the DFT code divides it among the atoms, and another division would give other shares.", "zero_of_the_shifts": "The blank only adds HfO₂ to HfO₂, which should shift nothing, yet its vacuum step lies 0.26 ± 0.05 V from that of the stack with no layer, for an unknown cause. So the zero of these shifts is unsure by about that much, and those from the blank were mostly more negative than the measured ones.", "threshold_shift_of_all_cells_V": {"mean": -1.138, "standard_error": 0.086, "cells": 128, "mean_from_the_stack_with_no_layer": -0.874}, "r2SCAN": {"vacuum_step_hafnia_less_silica_eV": -1.755, "slab_gap_eV": 3.743, "highest_filled_state_shares": {"Si": 0.04, "O": 0.94, "Hf": 0.0, "Ca": 0.02, "Na": 0.0}, "lowest_empty_state_shares": {"Si": 0.0, "O": 0.39, "Hf": 0.61, "Ca": 0.0, "Na": 0.0}, "threshold_shift_V": 0.154, "largest_force_left_eV_per_angstrom": 0.191, "dopants": {"Ca": {"effective_coordination_number": 5.04, "oxygen_bond_angstrom": 2.352, "share_of_its_oxygens_on_Si": 0.59, "share_of_its_oxygens_on_Hf": 0.52}, "Na": {"effective_coordination_number": 3.62, "oxygen_bond_angstrom": 2.349, "share_of_its_oxygens_on_Si": 0.75, "share_of_its_oxygens_on_Hf": 0.5}}, "Si_O_Si_bridges": 42, "oxygens_on_one_Si": 12, "O_O_bonds": 0}, "structure_from_the_learned_potentials": {"cell_angstrom": [10.5, 10.5, 28.0], "elements": "Si Si Si Si O Si O O O O O O O O Si O Si O O O O Si Si O Si O Si Si O Si O Si O O Si O O Si Si O Si O O O Si O Si O O O O O O O O Si O O O Si O O O O O O Si O O O Si O O O O Hf Hf Hf O O Hf O Hf O Hf O O Hf O O Hf Hf O O Hf Hf O O Hf Hf O O O O Hf O O Hf O Hf O O Hf O O O O O O O Hf O O O O Hf Hf O O O O O Hf Hf O O O O O O O O Hf Hf O Ca Ca Ca Na Ca Na O O O O Ca O O Ca", "tags": "101101010100101010011001100100000010100100011100110111110010110101011110122222222111122111122121111111221112212121212212111211212211122212122222111111111111111", "positions_angstrom": [[8.425, 9.299, 11.373], [0.029, 0.477, 6.076], [2.724, 10.312, 12.169], [1.54, 0.699, 9.656], [0.359, 4.674, 5.437], [0.82, 2.114, 12.159], [9.82, 3.483, 7.459], [9.947, 2.269, 12.918], [0.684, 6.24, 7.647], [6.21, 1.49, 12.099], [0.181, 1.954, 5.425], [3.672, 9.9, 7.729], [10.4, 6.975, 10.284], [10.15, 7.222, 5.448], [4.631, 3.935, 9.353], [7.643, 7.976, 5.526], [10.43, 5.899, 9.05], [6.54, 6.491, 7.324], [8.519, 3.264, 5.156], [5.328, 10.393, 10.032], [4.594, 8.868, 15.187], [5.299, 6.483, 8.336], [2.772, 0.63, 7.127], [2.723, 0.104, 10.574], [5.677, 0.068, 11.635], [7.267, 3.893, 7.379], [9.726, 9.904, 8.597], [1.95, 4.713, 10.997], [4.418, 3.445, 7.828], [9.18, 8.419, 5.953], [9.658, 9.838, 5.277], [4.358, 3.107, 6.257], [4.987, 6.878, 5.245], [2.139, 1.494, 8.355], [9.6, 6.674, 11.695], [1.559, 10.446, 6.285], [8.654, 9.982, 9.864], [0.732, 6.16, 6.017], [6.57, 6.749, 5.736], [5.176, 8.002, 8.95], [3.713, 6.039, 5.908], [9.44, 8.628, 7.572], [3.912, 6.239, 7.512], [5.45, 2.844, 10.126], [5.127, 9.603, 8.532], [5.877, 7.723, 16.902], [8.556, 4.02, 8.334], [9.779, 0.637, 7.521], [6.939, 9.579, 11.927], [8.334, 7.685, 11.41], [2.232, 6.563, 5.515], [0.614, 1.624, 10.598], [5.445, 5.374, 9.48], [9.674, 9.715, 12.359], [8.315, 3.117, 9.625], [0.318, 8.92, 13.248], [7.074, 5.351, 5.086], [8.817, 5.601, 8.656], [8.995, 5.3, 12.177], [9.993, 3.36, 5.848], [1.721, 3.472, 12.065], [4.31, 10.189, 12.489], [3.708, 4.437, 5.56], [0.7, 9.87, 9.233], [3.584, 1.677, 6.168], [2.256, 5.93, 11.953], [7.146, 3.866, 5.754], [3.276, 4.154, 10.203], [0.785, 4.728, 9.829], [6.306, 10.244, 7.703], [5.42, 7.49, 15.319], [5.812, 2.971, 5.524], [9.79, 3.037, 17.61], [0.708, 6.612, 22.862], [7.712, 6.612, 22.854], [4.211, 10.493, 21.384], [5.96, 2.658, 22.484], [7.711, 10.495, 21.386], [5.961, 4.128, 21.092], [9.463, 6.657, 20.899], [9.46, 2.658, 22.491], [7.747, 0.152, 19.25], [4.105, 9.306, 17.161], [7.438, 2.471, 18.366], [0.632, 9.222, 16.879], [5.962, 6.656, 20.899], [9.462, 4.129, 21.1], [7.885, 4.214, 17.566], [2.545, 5.546, 17.242], [4.205, 5.455, 19.236], [5.928, 4.746, 14.873], [7.711, 5.243, 21.381], [7.707, 3.806, 22.912], [0.721, 5.555, 19.157], [0.711, 5.245, 21.387], [0.732, 4.514, 17.273], [5.994, 4.293, 12.995], [7.688, 5.369, 19.264], [4.023, 4.155, 17.503], [2.562, 1.367, 18.729], [5.972, 5.085, 17.322], [1.992, 1.114, 12.849], [2.458, 1.409, 20.902], [2.46, 9.381, 21.1], [9.363, 1.35, 18.697], [0.715, 0.649, 19.254], [2.467, 0.11, 17.165], [0.709, 10.496, 21.387], [5.963, 1.406, 20.901], [5.956, 6.708, 18.744], [2.457, 6.66, 20.903], [4.54, 3.57, 15.663], [4.211, 5.244, 21.383], [0.608, 4.926, 15.347], [4.212, 6.61, 22.857], [5.757, 0.057, 17.185], [9.46, 9.38, 21.095], [4.212, 3.803, 22.91], [4.145, 0.112, 19.263], [5.962, 9.378, 21.095], [5.929, 1.184, 18.791], [7.655, 7.865, 18.873], [9.38, 5.566, 17.3], [0.71, 1.363, 22.862], [7.788, 4.187, 15.52], [9.462, 7.005, 18.748], [2.461, 2.657, 22.487], [9.643, 0.206, 17.109], [7.709, 9.054, 22.912], [0.708, 9.055, 22.913], [0.681, 8.173, 18.799], [2.121, 3.045, 17.689], [2.428, 6.959, 18.716], [2.46, 7.908, 22.488], [4.211, 9.052, 22.911], [0.711, 3.806, 22.914], [2.374, 8.088, 16.902], [7.711, 1.363, 22.861], [4.217, 7.985, 18.771], [4.21, 1.361, 22.856], [2.461, 4.13, 21.098], [9.46, 1.409, 20.905], [5.961, 7.906, 22.484], [9.46, 7.907, 22.485], [0.425, 9.229, 14.811], [6.844, 1.492, 8.956], [7.694, 9.323, 17.187], [9.151, 6.14, 15.019], [9.824, 2.33, 15.16], [4.468, 2.894, 12.18], [6.522, 6.373, 12.012], [1.815, 9.042, 12.595], [4.415, 6.232, 14.995], [9.536, 7.992, 16.826], [10.389, 7.318, 13.056], [2.218, 6.103, 14.183], [4.44, 2.562, 18.628], [6.773, 6.859, 14.609], [8.018, 3.217, 11.909]]}, "structure_after_r2SCAN": {"cell_angstrom": [10.5, 10.5, 28.0], "elements": "Si Si Si Si O Si O O O O O O O O Si O Si O O O O Si Si O Si O Si Si O Si O Si O O Si O O Si Si O Si O O O Si O Si O O O O O O O O Si O O O Si O O O O O O Si O O O Si O O O O Hf Hf Hf O O Hf O Hf O Hf O O Hf O O Hf Hf O O Hf Hf O O Hf Hf O O O O Hf O O Hf O Hf O O Hf O O O O O O O Hf O O O O Hf Hf O O O O O Hf Hf O O O O O O O O Hf Hf O Ca Ca Ca Na Ca Na O O O O Ca O O Ca", "tags": "101101010100101010011001100100000010100100011100110111110010110101011110122222222111122111122121111111221112212121212212111211212211122212122222111111111111111", "positions_angstrom": [[8.334, 9.325, 11.25], [0.029, 0.477, 6.076], [2.682, 10.383, 12.123], [1.509, 0.727, 9.636], [0.359, 4.674, 5.437], [0.772, 2.188, 12.075], [9.82, 3.483, 7.459], [9.88, 2.302, 12.789], [0.684, 6.24, 7.647], [6.275, 1.498, 12.056], [0.181, 1.954, 5.425], [3.672, 9.9, 7.729], [10.424, 7.041, 10.173], [10.15, 7.222, 5.448], [4.614, 3.916, 9.356], [7.643, 7.976, 5.526], [10.423, 5.896, 9.017], [6.54, 6.491, 7.324], [8.519, 3.264, 5.156], [5.314, 10.373, 10.019], [4.283, 8.678, 14.56], [5.299, 6.483, 8.336], [2.772, 0.63, 7.127], [2.723, 0.193, 10.54], [5.672, 0.106, 11.605], [7.267, 3.893, 7.379], [9.726, 9.904, 8.597], [1.919, 4.748, 10.928], [4.418, 3.445, 7.828], [9.18, 8.419, 5.953], [9.658, 9.838, 5.277], [4.358, 3.107, 6.257], [4.987, 6.878, 5.245], [2.139, 1.494, 8.355], [9.569, 6.744, 11.529], [1.559, 10.446, 6.285], [8.566, 10.037, 9.772], [0.732, 6.16, 6.017], [6.57, 6.749, 5.736], [5.181, 7.99, 8.968], [3.713, 6.039, 5.908], [9.44, 8.628, 7.572], [3.912, 6.239, 7.512], [5.338, 2.733, 10.077], [5.122, 9.591, 8.525], [5.614, 7.556, 16.282], [8.556, 4.02, 8.334], [9.779, 0.637, 7.521], [6.88, 9.549, 11.909], [8.287, 7.714, 11.201], [2.232, 6.563, 5.515], [0.581, 1.684, 10.524], [5.465, 5.345, 9.457], [9.603, 9.78, 12.174], [8.28, 3.112, 9.608], [0.255, 9.003, 13.047], [7.074, 5.351, 5.086], [8.817, 5.601, 8.656], [8.971, 5.372, 12.032], [9.993, 3.36, 5.848], [1.715, 3.508, 12.001], [4.268, 10.393, 12.465], [3.708, 4.437, 5.56], [0.675, 9.874, 9.272], [3.584, 1.677, 6.168], [2.148, 6.021, 11.809], [7.146, 3.866, 5.754], [3.242, 4.2, 10.141], [0.72, 4.708, 9.801], [6.298, 10.218, 7.69], [5.19, 7.362, 14.697], [5.812, 2.971, 5.524], [9.545, 2.803, 16.972], [0.444, 6.294, 22.144], [7.448, 6.294, 22.136], [3.947, 10.175, 20.666], [5.697, 2.34, 21.766], [7.447, 10.177, 20.668], [5.697, 3.81, 20.374], [9.199, 6.339, 20.181], [9.196, 2.339, 21.773], [7.459, -0.118, 18.561], [3.862, 9.072, 16.558], [7.181, 2.204, 17.635], [0.425, 9.168, 16.61], [5.698, 6.338, 20.181], [9.198, 3.811, 20.382], [7.677, 3.959, 16.848], [2.32, 5.311, 16.507], [3.935, 5.145, 18.518], [5.743, 4.67, 14.29], [7.448, 4.925, 20.663], [7.443, 3.487, 22.194], [0.489, 5.258, 18.45], [0.447, 4.927, 20.669], [0.479, 4.265, 16.558], [5.856, 4.312, 12.434], [7.426, 5.064, 18.566], [3.77, 3.901, 16.728], [2.342, 1.162, 18.027], [5.732, 4.837, 16.631], [1.896, 1.153, 12.798], [2.194, 1.091, 20.184], [2.196, 9.063, 20.382], [9.036, 1.135, 18.028], [0.458, 0.237, 18.418], [2.28, -0.07, 16.491], [0.445, 10.177, 20.669], [5.699, 1.087, 20.183], [5.711, 6.428, 18.055], [2.193, 6.342, 20.185], [4.328, 3.366, 14.864], [3.947, 4.926, 20.665], [0.403, 4.86, 14.733], [3.949, 6.292, 22.139], [5.519, -0.185, 16.487], [9.196, 9.062, 20.377], [3.948, 3.485, 22.192], [3.895, -0.156, 18.547], [5.698, 9.06, 20.377], [5.68, 0.933, 18.075], [7.405, 7.571, 18.191], [9.131, 5.341, 16.627], [0.446, 1.045, 22.144], [7.583, 4.028, 14.834], [9.234, 6.746, 18.077], [2.197, 2.339, 21.769], [9.247, 0.017, 16.465], [7.445, 8.736, 22.194], [0.444, 8.737, 22.195], [0.478, 7.889, 18.313], [1.888, 2.798, 16.945], [2.199, 6.662, 18.046], [2.196, 7.59, 21.77], [3.948, 8.734, 22.193], [0.447, 3.487, 22.196], [2.085, 7.889, 16.313], [7.447, 1.044, 22.143], [3.973, 7.699, 18.134], [3.946, 1.043, 22.138], [2.197, 3.812, 20.38], [9.196, 1.09, 20.187], [5.697, 7.588, 21.766], [9.196, 7.588, 21.767], [0.29, 9.47, 14.552], [6.815, 1.498, 8.908], [7.454, 9.049, 16.494], [8.973, 5.945, 14.388], [9.791, 1.274, 14.71], [4.308, 2.735, 12.139], [6.382, 6.37, 11.492], [1.773, 9.082, 12.441], [4.218, 6.075, 14.495], [9.399, 7.838, 16.298], [10.319, 7.411, 12.892], [2.009, 6.299, 14.008], [4.186, 2.3, 17.864], [6.557, 6.799, 13.997], [7.941, 3.228, 11.861]]}, "run_times": ["melt and quench of 2 cells with the learned potential PET-MAD, 64 runs (159 atoms): 2,047 to 5,089 s each on 4 vCPUs (AMD EPYC, Intel Xeon).", "r²SCAN relaxation, 128 runs (159 atoms): 94 to 1,174 s each on 16 vCPUs (AMD EPYC, Intel Xeon).", "HSE06 single point, 4 runs (159 atoms): 416 to 817 s each on 16 vCPUs (AMD EPYC, Intel Xeon)."]}